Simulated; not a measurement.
{"formula": "Sc3Ni8Sn", "space_group": "R3m", "property": "plasma frequency and Fermi velocity", "method": {"name": "r²SCAN", "program": "The DFT code and BoltzTraP2 26.3.1", "known_error": "In our tests on 28 metals, its plasma frequencies missed the measured ones by 13% in the median and were mostly too high, most of all in the magnets Fe and FeSn, at 1.7 and 2.6 times the measured."}, "notes": ["BoltzTraP2 interpolated the bands from 1030 irreducible k-points. The sums over the Fermi surface are at 300 K, without spin–orbit coupling. The plasma frequency is Drude's, unscreened. All electrons are taken to have one mean free path λ, which isn't calculated. Correlations that make electrons heavier are left out."], "values": {"plasma_frequency_eV": 2.68, "rms_fermi_velocity_1e5_m_per_s": 2.12, "resistivity_times_mean_free_path_1e-16_ohm_m2": 15.4, "lowest_plasma_frequency_eV": 2.33, "highest_plasma_frequency_eV": 2.84, "resistivity_times_mean_free_path_along_best_axis_1e-16_ohm_m2": 13.9, "resistivity_times_mean_free_path_along_worst_axis_1e-16_ohm_m2": 19.6}, "structure": {"cell": {"a": 4.84, "c": 23.747}, "sites": [["Sc", "3a", 0, 0, 0], ["Sc", "3a", 0, 0, 0.1262], ["Sc", "3a", 0, 0, 0.5042], ["Ni", "3a", 0, 0, 0.3137], ["Ni", "3a", 0, 0, 0.8133], ["Ni", "9b", 0.1663, 0.8337, 0.3981], ["Ni", "9b", 0.167, 0.833, 0.8963], ["Sn", "3a", 0, 0, 0.6288]], "relaxed_in": "r²SCAN", "starting_structure": "a calculated one from the Alexandria database"}, "ground_state": {"method": "r²SCAN", "program": "dft", "energy_above_hull_meV_per_atom": 11, "magnetic_order": "none"}, "notes_on_the_results": {"notes": ["The plasma frequency is 2.84 eV in the ab plane and 2.33 along c, with a root mean square of 2.68. On their own k-mesh, these sums have 0.82 states per eV and atom at the Fermi level.", "The resistivity times λ is 13.9 × 10⁻¹⁶ Ω m² in the ab plane and 19.6 along c, with a harmonic mean of 15.4."]}, "run_times": {"this_property": ["r²SCAN single point with band energies (12 atoms, 256 k-points, bands at 58 k-points): 26 s on 4 vCPUs (AMD EPYC).", "r²SCAN single point with band energies, 7 runs (12 atoms, 256 k-points): from 18 s (bands at 144 k-points) to 40 s (bands at 320 k-points) on 16 vCPUs (AMD EPYC), summing to 3.8 min.", "BoltzTraP2, band interpolation and Boltzmann transport, 4 runs (12 atoms, 8 bands): from 3 s (58 irreducible k-points) to 9 s (1,030 irreducible k-points) on 4 vCPUs (AMD EPYC), summing to 20 s.", "Together these used 64 vCPU-minutes."]}}